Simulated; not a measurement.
{"formula": "CoGa2O4", "space_group": "P4_122", "property": "electric field gradients and quadrupole couplings", "method": {"name": "r²SCAN+U (U = 2.3 eV on Co)", "program": "dft", "known_error": "In our tests on 74 crystals, none a known magnet or with a U, 83 quadrupole couplings lay typically 10% from the measured ones, but small ones can be far off, and in four salts with nearly degenerate d orbitals Fe's Mössbauer splittings were mostly 1.6 to 3 times too large."}, "notes": ["The gradients are for atoms at rest. Vzz is the tensor's principal value of largest size. A coupling is the size of eQVzz/h, for the isotope's tabulated quadrupole moment Q (Stone, IAEA, INDC(NDS)-0833, 2021). A site's number counts its element's sites in the structure's order.", "The remaining notes are on the crystal's structure and ground state.", "In our tests on oxides, the gap in r²SCAN with a U missed measured ones by 0.5 eV on average, and was about as often too wide as too narrow.", "r²SCAN+U can choose the wrong magnetic order, or give one to a crystal that really has none."], "caution": "Some of these results are doubtful; see the notes after them.", "structure": {"cell": {"a": 5.898, "c": 8.257}, "sites": [["Co", "4a", 0, 0.2418, 0], ["Ga", "4b", 0.5, 0.2431, 0], ["Ga", "4c", 0.2567, 0.2567, 0.375], ["O", "8d", 0.0084, 0.2631, 0.748], ["O", "8d", 0.2619, 0.4858, 0.9895]], "relaxed_in": "r²SCAN+U (U = 2.3 eV on Co)", "starting_structure": "a calculated one from the Open Quantum Materials Database"}, "values": {"sites": {"Co": {"Vzz_1e21_V_per_m2": -10.1, "asymmetry": 0.96, "isotope": "59Co", "quadrupole_coupling_size_MHz": 103, "highest_NQR_line_MHz": 19.8}, "Ga1": {"Vzz_1e21_V_per_m2": 1.22, "asymmetry": 0.69, "Vzz_axis": "at 43° to its shortest bond (to O)", "isotope": "69Ga", "quadrupole_coupling_size_MHz": 5.05, "highest_NQR_line_MHz": 2.72}, "Ga2": {"Vzz_1e21_V_per_m2": -1.64, "asymmetry": 0.9, "isotope": "69Ga", "quadrupole_coupling_size_MHz": 6.8, "highest_NQR_line_MHz": 3.83}, "O1": {"Vzz_1e21_V_per_m2": 7.03, "asymmetry": 0.4, "isotope": "17O", "quadrupole_coupling_size_MHz": 4.35, "highest_NQR_line_MHz": 1.27}, "O2": {"Vzz_1e21_V_per_m2": 6.37, "asymmetry": 0.62, "isotope": "17O", "quadrupole_coupling_size_MHz": 3.94, "highest_NQR_line_MHz": 1.11}}}, "ground_state": {"method": "r²SCAN+U", "program": "dft", "energy_above_hull_meV_per_atom": 14, "magnetic_order": "antiferromagnetic"}, "notes_on_the_results": {"notes": ["By Löwdin's projections, Ga1's p orbital along the axis of Vzz holds 0.45 electrons, and the two across it 0.44 each on average; Ga2's p orbital along the axis of Vzz holds 0.42 electrons, and the two across it 0.42 each on average. These counts move charge from anions to cations, so they compare only between sites with like neighbours, and to about 0.03 electron. In our tests an imbalance of under 0.2 electron followed the gradient poorly.", "The gradients are those of the magnetic state, whose order, uneven filling of the orbitals or slight distortion can give a site a gradient or an asymmetry that the structure's symmetry forbids. Where it makes a site's atoms differ, the largest is given. Vzz runs from ±1.55 to 1.64 at Ga2. An NQR line leaves out the hyperfine field of that order, which would split it.", "Where the asymmetry is near 1, Vzz's sign and axis say little.", "The remaining notes are on the crystal's structure and ground state.", "The crystal lies 14 meV per atom above another structure of this formula, one from the Materials Project in space group Fd-3m.", "The electrons with a U may settle in several states, and this is the lowest that a search found in this cell."]}, "run_times": {"this_property": ["r²SCAN+U single point with electric field gradients (56 atoms, 96 k-points, spin-polarised): 3.0 min on 16 vCPUs (AMD EPYC).", "r²SCAN+U single point (56 atoms, 96 k-points, spin-polarised): 4.1 min on 16 vCPUs (AMD EPYC).", "Together these used 1.9 vCPU-hours."]}}